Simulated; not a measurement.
{"material": "amorphous Hf₀.₈Er₀.₂O₁.₉ on InP", "family": "amorphous insulators on silicon, germanium and other cubic channels", "design": {"channel": "InP", "host": "Hf", "guest": "Er", "share": 0.2, "nitrogen": 0}, "what": "band alignment of amorphous Hf₀.₈Er₀.₂O₁.₉ and InP(001), as the mean of 10 stacks", "method": "A stack is periodic, with two abrupt interfaces on InP(001), and has no native oxide, interlayer, hydrogen or fixed charge. Both of the channel's faces end in In. The insulator has just enough extra anions to take the electrons of the faces' cut bonds. The insulator was melted and quenched between the faces by the learned potential PET-MAD, with every mass set to 25 u, under restraints that keep the channel whole, its back bonds free of anions, the anions apart and the film unpolarised. Then r²SCAN relaxed it for up to about eight steps at one k-point, with the channel's inner planes held, and lined up the two sides by the potentials at their atoms. The insulator's edges are medians over 6 cells of the glass alone, which PET-MAD quenched and r²SCAN relaxed. They are from PBE0 with 1/ε∞ of exact exchange, in one snapshot of PET-MAD's zero-point and 300 K vibrations. The channel's edges are HSE06's at r²SCAN's lattice, with the valence edge raised as spin–orbit coupling raises r²SCAN's. The code is our DFT code, but for the channel's lattice and spin–orbit shift and the glass's ε∞, which are VASP's. The optical permittivity is from r²SCAN in VASP.", "check_against_measurements": {"summary": "This method failed its check, against internal photoemission from one group on 12 channels and photoemission from seven groups on silicon. Between channels, a change in the insulator's conduction edge over the channel's valence edge was 0.68 eV off (root mean square), where 0.5 was allowed and predicting no change gives 0.70. A change of insulator was 0.69 eV off for electrons, against 0.64, and 0.87 for holes, against 0.92. Without silica, both were about twice as far off as predicting no change. Against internal photoemission, the conduction edges of insulators other than silica lay 0.5 eV too low on silicon, on average, and 0.5 eV too high on germanium. Barriers for holes were 0.7 eV too high on average, and Al₂O₃'s and HfO₂'s on silicon 0.9 to 2.3 eV too high. Nine of the alloy channels weren't compared, SiGe among them. The channel's gap, which the barrier for electrons subtracts, is unchecked, as are the density, the permittivity and the bonds.", "properties": {}}, "known_limit": "Where our DFT code holds a lanthanide's 4f shell in the core, it uses pslibrary's PAW files with an added f projector. That projector was set by agreement with VASP, so a repeat in VASP isn't wholly independent.", "caveats": ["The potential feels no long-range field, and it sets where the ions near the interface end up, and so the interface's dipole. Melting eight pairs again in r²SCAN moved their mean barriers by up to 0.7 eV, and the standard errors leave that out.", "A stack has a gap if r²SCAN gives it over 0.3 eV at its one k-point. The others are averaged in, and the mean is unsound if they are the majority.", "The learned potential treated Er as Y. DFT has Er with its 4f shell in the core, so the edges leave out any 4f levels.", "By our own rule, a cell is partly crystallised if its cations' strongest Bragg peak is over half a perfect crystal's. Glassy ones have 0.15 to 0.4 of it, and some lie between.", "The hybrid's gaps of these glasses can miss those of real films by about 2 eV either way. Silica's is 9.9 eV against a measured 8.9 (Afanas'ev and Stesmans, 2000)."], "percent_of_stacks_with_a_gap": 100.0, "channel_gap_ev": 1.329, "values": {"electron_barrier_ev": 2.725, "hole_barrier_ev": 2.181, "insulator_gap_ev": 6.235, "density_g_cm3": 8.963, "optical_permittivity": 4.051}, "standard_errors_of_sampling": {"electron_barrier_ev": 0.156, "hole_barrier_ev": 0.088, "insulator_gap_ev": 0.147, "density_g_cm3": 0.121, "optical_permittivity": 0.05}, "standard_deviation_between_stacks_ev": 0.265, "with_the_glass_edges_from": {"r2scan": {"electron_barrier_ev": 2.103, "hole_barrier_ev": 1.25}, "hse06": {"electron_barrier_ev": 2.492, "hole_barrier_ev": 1.942}, "dielectric_dependent_pbe0_at_rest": {"electron_barrier_ev": 2.842, "hole_barrier_ev": 2.308}}, "partly_crystallised_but_counted_with_the_rest": {"stacks": "0 of 10", "cells_of_the_glass": "3 of 6"}, "definitions": "The barrier for holes is the channel's valence edge less the insulator's, and that for electrons is the insulator's conduction edge less the channel's. By our own rule, the glass's valence edge passes over one filled level for every 20 anions, which in oxides usually puts it 0.2 to 0.7 eV under the highest, and with nitrogen can put it further. Its conduction edge passes over up to as many empty levels that are spread over fewer than ten atoms.", "run_times": ["r²SCAN and HSE06 on the channel's crystal in our DFT code (8 atoms): 28 s on 16 vCPUs (AMD EPYC).", "melt, quench and vibrations of the glass with PET-MAD, 6 runs (87 atoms): 873 to 2,507 s each on 4 vCPUs (AMD EPYC, Intel Xeon).", "r²SCAN relaxation of the glass in our DFT code, 6 runs (87 atoms): 126 to 917 s each on 16 vCPUs (AMD EPYC, Intel Xeon).", "levels of the glass in our DFT code, once with HSE06 and twice with dielectric-dependent PBE0, 6 runs (87 atoms): 383 to 683 s each on 16 vCPUs (Intel Xeon).", "melt and quench of the insulator on the channel with PET-MAD, 10 runs (245 atoms): 851 to 1,421 s each on 16 vCPUs (AMD EPYC).", "r²SCAN relaxation of the stack in our DFT code, 10 runs (245 atoms): 299 to 832 s each on 16 vCPUs (AMD EPYC, Intel Xeon)."]}